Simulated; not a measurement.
{"formula": "Ta8Fe", "space_group": "I4/mmm", "property": "altermagnetism and spin splitting", "method": {"name": "r²SCAN", "program": "dft", "known_error": "Its classing of a given order agreed with a second analysis for all 137 antiferromagnets in our tests, so it is as sure as the calculated order and structure."}, "notes": ["The values leave out spin–orbit coupling.", "The remaining notes are on the crystal's structure and ground state.", "r²SCAN puts the magnetic metals Cr, Fe and Co too low in energy beside many of their compounds, so one that has been made can seem unstable, most of all where that element is among its competing phases.", "r²SCAN can give a metal moments that are too large, or that the real one lacks, and can choose the wrong order."], "caution": "The crystal's structure or ground state is in some doubt; see the notes after the results.", "values": {"is_altermagnet": false, "largest_spin_moment_within_a_sphere_μB": 1.81}, "structure": {"cell": {"a": 9.749, "c": 3.269}, "sites": [["Ta", "8h", 0.339, 0.339, 0], ["Ta", "8i", 0.3325, 0, 0], ["Fe", "2a", 0, 0, 0]], "relaxed_in": "r²SCAN", "starting_structure": "a calculated one from the Alexandria database"}, "ground_state": {"method": "r²SCAN", "program": "dft", "energy_above_hull_meV_per_atom": 51, "magnetic_order": "antiferromagnetic", "kind_of_order_is_decided_in_this_method": false}, "notes_on_the_results": {"notes": ["In the calculated order, spins are parallel out to 6.54 Å, and opposed in half of the Fe–Fe pairs at 7.08 Å and in half at 8.46 Å. The real crystal's pattern can be another.", "It isn't an altermagnet, since a translation takes one spin's atoms to the other's, which makes the two spins' bands the same at every k-point. None of the orders that were searched is one.", "The remaining notes are on the crystal's structure and ground state.", "The magnetic order is undecided, since the lowest states are too close to rank with confidence.", "In its magnetic order, a distortion strains the crystal by up to 0.2%, which is averaged out in the structure that is given."]}}